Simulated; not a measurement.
{"formula": "Zr3Ni2PtZn3", "space_group": "P-62m", "property": "Bader charges", "method": {"name": "r²SCAN, with Bader's analysis of the density", "program": "our DFT code", "known_error": "In our tests on over 100 crystals, our DFT code's and VASP's mean charges of an element differed by 0.01 e in the median, and by about 0.3 e at most, in perchlorates, where our DFT code's match a calculation with all the electrons."}, "notes": ["A Bader charge is not an oxidation state: in a salt it's usually smaller, and in an alloy it also counts how the atoms share the space.", "Our own script averages the atoms' charges, and gives any maximum of the density on a bond between two like atoms of a non-metal or metalloid to those atoms.", "Electrons between the atoms, as in an electride, count as an atom's unless the density has a maximum there.", "The values leave out spin–orbit coupling."], "structure": {"cell": {"a": 6.952, "c": 3.464}, "sites": [["Zr", "3f", 0.4052, 0, 0], ["Ni", "2d", "1/3", "2/3", 0.5], ["Pt", "1a", 0, 0, 0], ["Zn", "3g", 0.7265, 0, 0.5]], "relaxed_in": "r²SCAN", "starting_structure": "a calculated one from the Open Quantum Materials Database"}, "values": {"mean_charges_e": {"Zr": 1.59, "Ni": -1.35, "Pt": -1.45, "Zn": -0.2}, "mean_basin_volumes_Å3": {"Zr": 14.3, "Ni": 18.0, "Pt": 21.9, "Zn": 14.8}}, "ground_state": {"method": "r²SCAN", "program": "our DFT code", "energy_above_hull_meV_per_atom": 26, "magnetic_order": "none"}, "run_times": {"this_property": ["Our DFT code, r²SCAN single point with Bader charges (9 atoms, 686 k-points): 37 s on 4 vCPUs (AMD EPYC)."]}}